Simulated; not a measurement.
{"formula": "Pb2O(SO4)", "space_group": "C2/m", "property": "electric field gradients and quadrupole couplings", "method": {"name": "r²SCAN", "program": "dft", "known_error": "In our tests on 74 crystals, 83 quadrupole couplings of various elements lay typically 10% from the measured ones, and within 25% four times in five, though small ones can be far off."}, "notes": ["The gradients are for atoms at rest. Vzz is the tensor's principal value of largest size. A coupling is the size of eQVzz/h, for the isotope's tabulated quadrupole moment Q (Stone, IAEA, INDC(NDS)-0833, 2021). A site's number counts its element's sites in the structure's order.", "Spin–orbit coupling is left out, which can move the gradients at and beside Pb. In our tests it moved some heavy elements' by next to nothing, and Bi's in Bi₂Se₃ by over half.", "We haven't compared a gradient at Pb1 and Pb2 with measurement, so the known error doesn't cover it.", "The remaining notes are on the crystal's structure and ground state.", "The gap in r²SCAN is typically 20 to 30% too narrow, by our tests.", "With spin–orbit coupling a gap in r²SCAN is usually too narrow, so it needn't be nearer the real one than the gap without."], "caution": "Some of these results are doubtful; see the notes after them.", "structure": {"cell": {"a": 13.809, "b": 5.704, "c": 7.077, "beta": 115.48}, "sites": [["Pb", "4i", 0.0265, 0, 0.2723], ["Pb", "4i", 0.3538, 0, 0.8957], ["S", "4i", 0.3315, 0, 0.3418], ["O", "4g", 0, 0.2471, 0], ["O", "4i", 0.2146, 0, 0.2871], ["O", "4i", 0.3946, 0, 0.5722], ["O", "8j", 0.1429, 0.2882, 0.7504]], "relaxed_in": "r²SCAN", "starting_structure": "a measured one from the Crystallography Open Database"}, "values": {"sites": {"Pb1": {"Vzz_1e21_V_per_m2": -52.4, "asymmetry": 0.91}, "Pb2": {"Vzz_1e21_V_per_m2": -39.0, "asymmetry": 0.78}, "S": {"Vzz_1e21_V_per_m2": 0.47, "asymmetry": 0.93, "isotope": "33S", "quadrupole_coupling_size_MHz": 0.784, "highest_NQR_line_MHz": 0.444}, "O1": {"Vzz_1e21_V_per_m2": -0.96, "asymmetry": 0.89, "Vzz_axis": "along b", "isotope": "17O", "quadrupole_coupling_size_MHz": 0.593, "highest_NQR_line_MHz": 0.16}, "O2": {"Vzz_1e21_V_per_m2": 14.1, "asymmetry": 0.06, "Vzz_axis": "towards a neighbouring S", "isotope": "17O", "quadrupole_coupling_size_MHz": 8.71, "highest_NQR_line_MHz": 2.61}, "O3": {"Vzz_1e21_V_per_m2": 13.4, "asymmetry": 0.06, "Vzz_axis": "towards a neighbouring S", "isotope": "17O", "quadrupole_coupling_size_MHz": 8.31, "highest_NQR_line_MHz": 2.49}, "O4": {"Vzz_1e21_V_per_m2": 13.4, "asymmetry": 0.11, "Vzz_axis": "towards a neighbouring S", "isotope": "17O", "quadrupole_coupling_size_MHz": 8.3, "highest_NQR_line_MHz": 2.48}}}, "ground_state": {"method": "r²SCAN", "program": "dft", "energy_above_hull_meV_per_atom": 0, "magnetic_order": "none"}, "notes_on_the_results": {"notes": ["By Löwdin's projections, O2's p orbital along the axis of Vzz holds 1.44 electrons, and the two across it 1.80 each on average; O3's p orbital along the axis of Vzz holds 1.44 electrons, and the two across it 1.78 each on average; O4's p orbital along the axis of Vzz holds 1.44 electrons, and the two across it 1.78 each on average. These counts move charge from anions to cations, so they compare only between sites with like neighbours, and to about 0.03 electron. In our tests such counts followed large changes of a gradient, but not always those of about 10%.", "Where the asymmetry is near 1, Vzz's sign and axis say little."]}, "run_times": {"this_property": ["r²SCAN single point with electric field gradients (16 atoms, 160 k-points): 7 s on 16 vCPUs (AMD EPYC).", "r²SCAN single point (16 atoms, 160 k-points): 9 s on 16 vCPUs (AMD EPYC).", "Together these used 4.3 vCPU-minutes."]}}